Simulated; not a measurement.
{"formula": "Mg5In6Ga", "space_group": "Immm", "property": "Bader charges", "method": {"name": "r²SCAN, with Bader's analysis of the density", "program": "our DFT code", "known_error": "In our tests on over 100 crystals, our DFT code's and VASP's mean charges of an element differed by 0.01 e in the median, and by about 0.3 e at most, in perchlorates, where our DFT code's match a calculation with all the electrons."}, "notes": ["Sites are numbered by element in the order of the structure's list, and are given only where an element's atoms differ by 0.05 e or more.", "A Bader charge is not an oxidation state: in a salt it's usually smaller, and in an alloy it also counts how the atoms share the space.", "Our own script averages the atoms' charges, and gives any maximum of the density on a bond between two like atoms of a non-metal or metalloid to those atoms.", "Electrons between the atoms, as in an electride, count as an atom's unless the density has a maximum there."], "structure": {"cell": {"a": 4.523, "b": 8.858, "c": 13.512}, "sites": [["Mg", "2a", 0, 0, 0], ["Mg", "4i", 0, 0, 0.347], ["Mg", "4j", 0.5, 0, 0.1729], ["In", "4h", 0, 0.26, 0.5], ["In", "8l", 0, 0.2465, 0.1675], ["Ga", "2d", 0.5, 0, 0.5]], "relaxed_in": "r²SCAN", "starting_structure": "a calculated one from the Alexandria database"}, "values": {"mean_charges_e": {"Mg": 1.44, "In": -1.1, "Ga": -0.6}, "charges_of_unlike_sites_e": {"In1": -1.0, "In2": -1.14}, "mean_basin_volumes_Å3": {"Mg": 8.1, "In": 34.1, "Ga": 25.5}}, "ground_state": {"method": "r²SCAN", "program": "our DFT code", "energy_above_hull_meV_per_atom": 27, "magnetic_order": "none"}, "run_times": {"this_property": ["Our DFT code, r²SCAN single point with Bader charges (12 atoms, 324 k-points): 12 s on 16 vCPUs (AMD EPYC)."]}}